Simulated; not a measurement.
{"material": "amorphous SiO₂/largely crystalline HfO₂ with an oxide layer of Al", "family": "dipole layers between amorphous silica and largely crystalline hafnia", "design": {"dopant": "Al", "codopant": null, "share": 50}, "added_cations_1e14_per_cm2": {"Al": 7.26}, "method": "Learned potentials made this structure. NEP89 quenched the two films, and PET-MAD relaxed them, and then, with every mass set to 25 u, melted the middle of the stack at 5000 K, held it at 3200 K for 4.5 ps, cooled it to 1400 K in 9 ps and then to 100 K, and relaxed it. r²SCAN at 500 eV (PAW, Γ point, dipole correction) then relaxed it for up to 12 steps, towards 0.12 eV/Å. Atoms tagged 0 stayed where the potentials put them, and those tagged 2 moved as one body. The undoped stacks' and crystalline oxides' values were calculated beforehand in the DFT code, with the same PAW files. A threshold shift is the vacuum step of a blank, which is the same stack with a layer of HfO₂, less this stack's.", "check_against_measurements": "This method missed its check: for six elements, differences between mean shifts were 0.32 V off, where 0.25 was allowed and predicting no change gives 0.44. That supports a large change's direction, and not its size. The other quantities are unchecked. Measured with Al alone, in other stacks: +40 mV for each 10¹⁴/cm² (Suarez-Segovia et al., IEEE Electron Device Letters), and +0.12 V for 0.56 nm of its oxide (Zheng et al., IEEE Transactions on Electron Devices, 2022).", "limits": "There is no silicon channel, gate metal or fixed charge, and the layer was put at the interface by hand. The potentials have no explicit long-range electrostatics. PET-MAD's energies favour large dipoles more than r²SCAN's do, so it probably exaggerates differences between layers. The slab's free faces can set its gap. The melt's height is fixed by an assumed volume for each oxide, which the added thickness mostly repeats.", "note": "This is one small glass. Its step scatters from glass to glass by 0.6 to 1.2 V, depending on the layer, so only the mean of many is a prediction. A state's shares are as the DFT code divides it among the atoms, and another division would give other shares.", "zero_of_the_shifts": "The blank only adds HfO₂ to HfO₂, which should shift nothing, yet its vacuum step lies 0.26 ± 0.05 V from that of the stack with no layer, for an unknown cause. So the zero of these shifts is unsure by about that much, and those from the blank were mostly more negative than the measured ones.", "threshold_shift_of_all_cells_V": {"mean": 0.183, "standard_error": 0.08, "cells": 128, "mean_from_the_stack_with_no_layer": 0.448}, "r2SCAN": {"vacuum_step_hafnia_less_silica_eV": -2.429, "slab_gap_eV": 4.005, "highest_filled_state_shares": {"Si": 0.01, "O": 0.95, "Hf": 0.02, "Al": 0.03}, "lowest_empty_state_shares": {"Si": 0.0, "O": 0.4, "Hf": 0.6, "Al": 0.0}, "threshold_shift_V": 0.597, "largest_force_left_eV_per_angstrom": 0.671, "dopants": {"Al": {"effective_coordination_number": 4.24, "oxygen_bond_angstrom": 1.797, "share_of_its_oxygens_on_Si": 0.48, "share_of_its_oxygens_on_Hf": 0.55}}, "Si_O_Si_bridges": 39, "oxygens_on_one_Si": 18, "O_O_bonds": 0}, "structure_from_the_learned_potentials": {"cell_angstrom": [10.5, 10.5, 28.0], "elements": "Si O O O O Si O Si O O O O O O O O Si O O O O Si Si O Si Si Si Si O O O O O O O O O Si O O O Si Si O O O Si O Si Si Si Si O O Si O O O O O O O Si Si O O Si Si O Si O O Hf O O O Hf O O Hf O Hf Hf Hf O O O Hf Hf Hf O O O O O O O O O O O Hf O Hf Hf O O O Hf Hf O Hf O Hf O O O O O Hf Hf O O O O O Hf O O O O Hf Hf O Hf O O O O O O O Hf Hf O O O O O Al O O Al O Al Al O Al Al Al O Al O O", "tags": "11111001100110100000000001110111011111111100100110011011011010110000000121211111112121121212121212212222112111111121222221222111221221112222122211111111111111111111", "positions_angstrom": [[0.73, 8.87, 12.585], [4.952, 5.996, 11.933], [5.026, 0.348, 13.495], [0.484, 7.841, 11.34], [4.0, 10.45, 10.265], [8.188, 0.898, 6.687], [1.486, 5.811, 5.038], [2.543, 0.152, 10.937], [6.883, 5.395, 14.509], [5.612, 6.841, 7.035], [10.018, 4.666, 8.298], [8.429, 3.552, 10.095], [1.642, 2.984, 13.366], [2.063, 1.444, 7.658], [7.347, 9.818, 12.642], [3.98, 1.221, 5.71], [5.26, 0.381, 6.28], [0.76, 6.857, 7.354], [5.217, 0.581, 7.881], [10.128, 4.132, 5.791], [8.543, 2.496, 7.014], [6.962, 6.324, 7.833], [1.515, 7.2, 5.948], [6.756, 0.891, 5.875], [4.861, 9.972, 8.989], [1.529, 6.616, 11.095], [9.718, 2.567, 10.405], [8.969, 0.932, 15.614], [9.312, 0.175, 5.713], [1.49, 10.256, 9.786], [7.871, 5.37, 11.944], [2.972, 7.387, 11.034], [3.102, 7.544, 6.161], [9.786, 9.625, 12.794], [6.295, 7.822, 17.149], [2.018, 9.832, 12.249], [6.261, 9.44, 9.585], [1.889, 3.112, 11.802], [8.76, 9.261, 10.21], [10.362, 1.74, 9.107], [6.81, 5.54, 9.308], [4.634, 4.394, 11.94], [1.259, 4.335, 5.752], [4.125, 8.691, 8.296], [1.364, 5.834, 9.69], [7.865, 5.227, 6.968], [2.407, 1.551, 6.028], [5.028, 8.632, 11.981], [8.188, 5.727, 13.526], [0.943, 5.465, 8.175], [9.067, 4.085, 7.047], [7.748, 9.162, 8.996], [4.567, 4.001, 13.513], [0.387, 9.993, 7.577], [5.798, 9.502, 13.089], [10.265, 0.997, 14.73], [1.448, 0.438, 5.332], [9.118, 1.457, 11.397], [3.169, 4.053, 11.335], [7.754, 7.709, 8.266], [0.473, 3.407, 11.028], [8.077, 10.421, 8.032], [7.28, 4.605, 10.607], [4.112, 7.332, 12.155], [0.643, 8.482, 5.395], [5.111, 9.277, 5.956], [0.287, 9.986, 5.954], [4.492, 8.036, 6.839], [2.027, 2.975, 5.294], [0.948, 0.635, 8.579], [1.867, 4.512, 7.255], [5.913, 3.815, 11.105], [8.673, 9.641, 21.423], [5.942, 8.523, 14.384], [4.792, 9.634, 22.909], [6.288, 2.573, 18.654], [5.19, 0.855, 18.866], [6.518, 4.445, 17.065], [9.146, 0.5, 17.218], [2.559, 5.848, 17.384], [9.464, 4.944, 14.13], [7.551, 9.514, 17.484], [0.838, 0.88, 22.52], [4.402, 0.867, 15.292], [7.558, 0.892, 21.14], [8.856, 6.102, 19.281], [3.123, 7.853, 17.689], [6.09, 0.887, 22.534], [10.238, 0.82, 18.828], [3.43, 6.125, 21.429], [6.168, 9.527, 19.028], [1.983, 9.627, 22.948], [6.204, 6.109, 19.009], [4.792, 6.129, 22.911], [1.605, 4.066, 18.316], [1.984, 6.124, 22.948], [1.409, 5.839, 15.586], [7.237, 6.141, 22.962], [1.987, 2.626, 22.947], [0.869, 6.397, 18.47], [4.842, 4.384, 20.946], [0.84, 7.878, 22.525], [4.838, 0.882, 20.948], [0.839, 4.377, 22.524], [5.255, 4.595, 15.236], [5.398, 2.599, 15.65], [4.795, 2.636, 22.903], [9.392, 2.658, 19.178], [10.243, 4.485, 18.757], [10.137, 7.882, 18.825], [2.496, 1.098, 15.284], [4.911, 7.801, 18.776], [3.8, 4.087, 17.206], [2.6, 9.915, 17.496], [10.085, 0.892, 20.936], [3.762, 2.667, 19.371], [10.09, 7.886, 20.941], [4.842, 7.877, 20.951], [10.042, 9.641, 22.894], [6.089, 4.387, 22.536], [8.675, 6.14, 21.429], [8.109, 2.277, 15.757], [7.56, 7.889, 21.143], [7.238, 2.638, 22.956], [7.235, 9.638, 22.953], [8.867, 9.641, 19.294], [5.13, 4.32, 18.811], [3.719, 5.967, 19.226], [2.311, 0.877, 21.132], [10.044, 6.135, 22.902], [3.938, 9.421, 15.939], [8.673, 2.641, 21.425], [3.428, 9.628, 21.43], [3.65, 9.758, 19.235], [7.617, 6.157, 17.533], [0.968, 8.156, 14.001], [10.087, 4.389, 20.94], [2.316, 7.876, 21.139], [7.56, 4.394, 21.145], [2.312, 4.377, 21.134], [9.329, 4.998, 17.008], [10.046, 2.637, 22.896], [6.091, 7.884, 22.538], [3.428, 2.629, 21.426], [6.334, 0.622, 17.04], [0.799, 9.401, 18.278], [1.516, 5.789, 12.494], [3.507, 7.306, 13.737], [0.717, 3.221, 15.984], [8.717, 10.321, 11.536], [4.282, 6.282, 15.972], [3.826, 1.159, 17.407], [6.749, 2.48, 16.831], [8.844, 7.854, 17.292], [1.136, 2.082, 14.741], [4.53, 7.888, 15.206], [8.471, 7.295, 13.728], [2.671, 2.671, 17.892], [10.401, 4.68, 15.547], [8.443, 8.967, 13.859], [2.427, 1.693, 11.247], [1.765, 6.622, 14.013], [8.191, 9.972, 15.297], [1.51, 1.3, 18.131]]}, "structure_after_r2SCAN": {"cell_angstrom": [10.5, 10.5, 28.0], "elements": "Si O O O O Si O Si O O O O O O O O Si O O O O Si Si O Si Si Si Si O O O O O O O O O Si O O O Si Si O O O Si O Si Si Si Si O O Si O O O O O O O Si Si O O Si Si O Si O O Hf O O O Hf O O Hf O Hf Hf Hf O O O Hf Hf Hf O O O O O O O O O O O Hf O Hf Hf O O O Hf Hf O Hf O Hf O O O O O Hf Hf O O O O O Hf O O O O Hf Hf O Hf O O O O O O O Hf Hf O O O O O Al O O Al O Al Al O Al Al Al O Al O O", "tags": "11111001100110100000000001110111011111111100100110011011011010110000000121211111112121121212121212212222112111111121222221222111221221112222122211111111111111111111", "positions_angstrom": [[0.943, 8.632, 12.518], [5.081, 5.65, 11.854], [5.177, 0.057, 13.17], [0.7, 7.639, 11.246], [4.02, 10.532, 10.267], [8.188, 0.898, 6.687], [1.486, 5.811, 5.038], [2.601, 0.112, 11.045], [7.398, 5.126, 14.454], [5.612, 6.841, 7.035], [10.018, 4.666, 8.298], [8.527, 3.435, 10.0], [1.594, 3.168, 13.598], [2.063, 1.444, 7.658], [7.59, 9.664, 12.514], [3.98, 1.221, 5.71], [5.26, 0.381, 6.28], [0.76, 6.857, 7.354], [5.217, 0.581, 7.881], [10.128, 4.132, 5.791], [8.543, 2.496, 7.014], [6.962, 6.324, 7.833], [1.515, 7.2, 5.948], [6.756, 0.891, 5.875], [4.861, 9.972, 8.989], [1.777, 6.462, 10.991], [9.801, 2.492, 10.406], [9.732, 0.435, 15.414], [9.312, 0.175, 5.713], [1.504, 10.401, 9.883], [7.931, 5.171, 11.803], [3.232, 7.194, 10.852], [3.102, 7.544, 6.161], [10.031, 9.446, 12.642], [6.977, 7.379, 16.857], [2.264, 9.517, 12.182], [6.278, 9.464, 9.586], [1.922, 3.029, 11.983], [8.864, 9.201, 10.114], [10.356, 1.73, 9.065], [6.83, 5.477, 9.275], [4.82, 4.043, 11.851], [1.259, 4.335, 5.752], [4.125, 8.691, 8.296], [1.518, 5.657, 9.645], [7.865, 5.227, 6.968], [2.407, 1.551, 6.028], [5.395, 8.273, 11.774], [8.524, 5.481, 13.294], [0.943, 5.465, 8.175], [9.067, 4.085, 7.047], [7.758, 9.161, 8.977], [4.985, 3.558, 13.386], [0.387, 9.993, 7.577], [6.053, 9.246, 12.862], [11.137, 0.509, 14.665], [1.448, 0.438, 5.332], [9.249, 1.395, 11.441], [3.315, 3.683, 11.377], [7.754, 7.709, 8.266], [0.587, 3.27, 11.086], [8.077, 10.421, 8.032], [7.339, 4.45, 10.465], [4.368, 7.064, 11.968], [0.643, 8.482, 5.395], [5.111, 9.277, 5.956], [0.287, 9.986, 5.954], [4.492, 8.036, 6.839], [2.027, 2.975, 5.294], [0.948, 0.635, 8.579], [1.867, 4.512, 7.255], [6.028, 3.541, 10.891], [9.48, 9.075, 21.127], [6.281, 8.351, 14.216], [5.6, 9.068, 22.613], [7.06, 2.088, 18.411], [5.996, 0.353, 18.601], [7.237, 3.909, 16.797], [9.92, -0.045, 16.979], [3.299, 5.329, 17.072], [9.868, 4.694, 13.68], [8.303, 9.02, 17.273], [1.646, 0.313, 22.224], [4.858, 0.614, 15.031], [8.365, 0.326, 20.843], [9.614, 5.499, 18.905], [3.947, 7.362, 17.347], [6.897, 0.321, 22.237], [11.021, 0.262, 18.569], [4.237, 5.559, 21.132], [6.94, 9.003, 18.804], [2.791, 9.061, 22.651], [6.945, 5.606, 18.71], [5.6, 5.562, 22.614], [2.446, 3.525, 17.919], [2.792, 5.558, 22.651], [1.973, 5.384, 15.279], [8.045, 5.574, 22.665], [2.795, 2.059, 22.65], [1.579, 5.832, 18.035], [5.65, 3.818, 20.649], [1.648, 7.311, 22.228], [5.646, 0.316, 20.652], [1.647, 3.811, 22.227], [5.836, 4.114, 15.059], [6.19, 2.058, 15.34], [5.603, 2.07, 22.606], [10.191, 2.116, 18.818], [10.984, 3.844, 18.0], [10.832, 7.259, 18.53], [3.258, 1.655, 15.421], [5.696, 7.282, 18.51], [4.629, 3.623, 16.876], [3.309, 9.364, 17.374], [10.893, 0.325, 20.64], [4.526, 2.12, 19.033], [10.897, 7.32, 20.644], [5.65, 7.31, 20.655], [10.85, 9.074, 22.598], [6.896, 3.821, 22.239], [9.483, 5.574, 21.132], [8.879, 1.784, 15.488], [8.368, 7.322, 20.847], [8.046, 2.072, 22.659], [8.042, 9.072, 22.656], [9.626, 9.092, 19.023], [5.906, 3.808, 18.541], [4.455, 5.447, 18.911], [3.119, 0.311, 20.836], [10.851, 5.569, 22.606], [4.144, 9.14, 15.526], [9.481, 2.075, 21.128], [4.236, 9.062, 21.134], [4.459, 9.189, 19.006], [8.293, 5.702, 17.144], [1.172, 7.856, 13.902], [10.894, 3.823, 20.643], [3.123, 7.309, 20.842], [8.367, 3.828, 20.848], [3.119, 3.81, 20.837], [9.915, 4.74, 16.472], [10.853, 2.071, 22.6], [6.898, 7.318, 22.241], [4.235, 2.062, 21.129], [7.171, 0.169, 16.876], [1.55, 8.829, 18.15], [1.85, 5.59, 12.351], [3.796, 7.142, 13.548], [0.848, 2.92, 16.061], [8.951, 10.231, 11.445], [4.829, 5.851, 15.578], [4.622, 0.553, 17.142], [7.518, 1.988, 16.562], [9.554, 7.389, 17.001], [1.644, 1.909, 14.832], [4.884, 7.567, 14.982], [8.779, 7.046, 13.422], [3.482, 2.108, 17.472], [10.935, 4.319, 14.976], [8.659, 8.686, 13.615], [2.336, 1.462, 11.851], [2.132, 6.417, 13.861], [8.831, 9.572, 15.093], [2.271, 0.754, 17.801]]}, "run_times": ["melt and quench of 2 cells with the learned potential PET-MAD, 64 runs (164 atoms): 2,243 to 5,578 s each on 4 vCPUs (AMD EPYC, Intel Xeon).", "r²SCAN relaxation, 128 runs (164 atoms): 92 to 671 s each on 16 vCPUs (AMD EPYC, Intel Xeon).", "HSE06 single point, 4 runs (164 atoms): 344 to 856 s each on 16 vCPUs (AMD EPYC, Intel Xeon)."]}